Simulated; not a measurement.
{"formula": "Rb4PaO5", "space_group": "I4", "property": "magnetic moments under pressure", "method": {"name": "r²SCAN, from cells of slightly less and more volume with the shape and atoms relaxed, at 0 K", "program": "dft", "known_error": "In our tests of r²SCAN on three strongly magnetic metals, the net moment's fall with pressure was within 12% of the measured one in two of them, but three times too small in YFe₂, and in 29 crystals whose d ln m/d ln V was 1 or more, another meta-GGA found no magnetic order in half, and typically differed by a factor of two in the rest."}, "notes": ["The remaining notes are on the crystal's structure and ground state.", "Few compounds of Pa have been made, so a missing competing phase is likelier than usual.", "The ground state's two gaps alone don't show whether spin–orbit coupling has inverted the bands.", "Without a U, r²SCAN can turn an insulating oxide or halide with moments into a metal.", "r²SCAN can give a metal moments that are too large, or that the real one lacks, and can choose the wrong order."], "caution": "Some of these results are doubtful; see the notes after them.", "values": {"log_moment_slope_with_log_volume": 0.03, "hydrostatic_bulk_modulus_GPa": 23.6}, "structure": {"cell": {"a": 8.722, "c": 5.597}, "sites": [["Rb", "8c", 0.0956, 0.3027, 0], ["Pa", "2a", 0, 0, 0.4734], ["O", "2a", 0, 0, 0.0916], ["O", "8c", 0.0764, 0.2259, 0.5045]], "relaxed_in": "r²SCAN", "starting_structure": "a calculated one from the Alexandria database"}, "ground_state": {"method": "r²SCAN", "program": "dft", "energy_above_hull_meV_per_atom": 84, "magnetic_order": "ferromagnetic", "kind_of_order_is_decided_in_this_method": false}, "notes_on_the_results": {"notes": ["With 2% less and more volume (steps of 0.02 in ln V), and the shape and atoms relaxed, in the same magnetic order, the pressure changes by +0.50 and −0.44 GPa, which is a bulk modulus of 23.6 GPa. Each 1% of volume changes a by 0.40% and c by 0.21%.", "The integral of the spin density's size, which is 0.11 μB per atom, changes by −0.06% when squeezed and by +0.07% when stretched, so d ln m/d ln V is 0.03. The net moment doesn't change.", "Its elastic constants didn't settle whether the structure is mechanically stable, and these results are for it with its symmetry kept.", "Spin–orbit coupling may invert the bands, and these values, which leave it out, could then be far off.", "The remaining notes are on the crystal's structure and ground state.", "The magnetic order is undecided, since the lowest states are too close to rank with confidence."]}, "run_times": {"this_property": ["r²SCAN relaxation in a fixed cell, 7 runs (10 atoms, 384 k-points, spin-polarised): from 75 s (3 steps) to 3.7 min (6 steps) on 16 vCPUs (Intel Xeon), summing to 13 min."]}}